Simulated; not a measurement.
{"formula": "BaCo2(PO4)2·H2O", "space_group": "C2", "property": "infrared spectrum", "method": {"name": "r²SCAN+U (U = 2.3 eV on Co), from the harmonic vibrations at Γ and the Born charges, with those charges from Berry phases, and with the electronic permittivity in HSE06", "program": "dft", "known_error": "In our tests of r²SCAN on 200 measured infrared and Raman lines of 41 crystals, half of the frequencies were within 1.6% and nine in ten within 7%, soft ones worst, but no intensity was compared with a measurement; none of those tests was on a magnet."}, "notes": ["In our tests HSE06's electronic permittivity was 5% below the measured one in MnO, and 7 to 25% below PBEsol+U's in four oxides.", "By symmetry, the optical modes are 22A + 23B, seen in both Raman and infrared spectra.", "Only a few kinds of bond are examined in naming a mode's motion, so it may also stretch others.", "The lines are at their harmonic, transverse frequencies, and a negative one is imaginary. Stability away from Γ wasn't calculated. Intensities are areas, averaged over directions and for a mole of the formula as it's written. A relative one has the largest as 100. Brackets give the direction of the field that is absorbed. Only the main shares of the kinetic energy are given.", "Harmonic stretches of bonds to H lie several per cent above the real ones.", "The remaining notes are on the crystal's structure and ground state.", "In our tests on oxides, the gap in r²SCAN with a U missed measured ones by 0.5 eV on average, and was about as often too wide as too narrow.", "r²SCAN+U can choose the wrong magnetic order, or give one to a crystal that really has none."], "caution": "Some of these results are doubtful; see the notes after them.", "structure": {"cell": {"a": 9.245, "b": 4.891, "c": 8.328, "beta": 91.85}, "sites": [["Ba", "2a", 0, 0, 0], ["Co", "4c", 0.1675, 0.4405, 0.6475], ["H", "4c", 0.0592, 0.0552, 0.4339], ["P", "4c", 0.1544, 0.5079, 0.2613], ["O", "2b", 0, 0.1713, 0.5], ["O", "4c", 0.0058, 0.5589, 0.7908], ["O", "4c", 0.1794, 0.1986, 0.2546], ["O", "4c", 0.1829, 0.6327, 0.4319], ["O", "4c", 0.2444, 0.1678, 0.8466]], "relaxed_in": "r²SCAN+U (U = 2.3 eV on Co)", "starting_structure": "a calculated one from the Materials Project"}, "values": {"infrared_active_lines": 45, "strongest_line_cm-1": null, "as_calculated_for_the_unstable_structure": {"strongest_line_cm-1": 984, "its_intensity_km_per_mol": 1466, "total_intensity_km_per_mol": 9755, "highest_polar_longitudinal_frequency_cm-1": 3681, "lines": [{"frequency_cm-1": -183, "symmetry": "B (⊥ b)", "relative_intensity": 17, "raman_active": true, "kinetic_energy": "H 73%, O 15%", "motion": "turns H₂O groups"}, {"frequency_cm-1": 88, "symmetry": "A (∥ b)", "relative_intensity": 1, "raman_active": true, "kinetic_energy": "Ba 56%, O 21%, Co 19%"}, {"frequency_cm-1": 92, "symmetry": "B (⊥ b)", "relative_intensity": 4, "raman_active": true, "kinetic_energy": "Ba 69%"}, {"frequency_cm-1": 101, "symmetry": "B (⊥ b)", "relative_intensity": 2, "raman_active": true, "kinetic_energy": "O 42%, Co 32%"}, {"frequency_cm-1": 102, "symmetry": "A (∥ b)", "relative_intensity": 0, "raman_active": true, "kinetic_energy": "Co 39%, O 36%, P 16%"}, {"frequency_cm-1": 124, "symmetry": "B (⊥ b)", "relative_intensity": 5, "raman_active": true, "kinetic_energy": "O 55%, Ba 29%"}, {"frequency_cm-1": 147, "symmetry": "B (⊥ b)", "relative_intensity": 2, "raman_active": true, "kinetic_energy": "O 77%"}, {"frequency_cm-1": 149, "symmetry": "A (∥ b)", "relative_intensity": 8, "raman_active": true, "kinetic_energy": "O 80%"}, {"frequency_cm-1": 166, "symmetry": "A (∥ b)", "relative_intensity": 1, "raman_active": true, "kinetic_energy": "O 66%, Co 25%"}, {"frequency_cm-1": 183, "symmetry": "A (∥ b)", "relative_intensity": 4, "raman_active": true, "kinetic_energy": "O 82%"}, {"frequency_cm-1": 187, "symmetry": "B (⊥ b)", "relative_intensity": 3, "raman_active": true, "kinetic_energy": "O 59%, Co 24%"}, {"frequency_cm-1": 196, "symmetry": "A (∥ b)", "relative_intensity": 7, "raman_active": true, "kinetic_energy": "Co 58%, O 38%"}, {"frequency_cm-1": 216, "symmetry": "B (⊥ b)", "relative_intensity": 7, "raman_active": true, "kinetic_energy": "O 64%, Co 23%"}, {"frequency_cm-1": 221, "symmetry": "B (⊥ b)", "relative_intensity": 1, "raman_active": true, "kinetic_energy": "O 47%, Co 47%"}, {"frequency_cm-1": 225, "symmetry": "A (∥ b)", "relative_intensity": 8, "raman_active": true, "kinetic_energy": "O 54%, Co 38%", "motion": "stretches Co–O"}, {"frequency_cm-1": 253, "symmetry": "B (⊥ b)", "relative_intensity": 11, "raman_active": true, "kinetic_energy": "O 66%, Co 25%", "motion": "stretches Co–O"}, {"frequency_cm-1": 255, "symmetry": "A (∥ b)", "relative_intensity": 0, "raman_active": true, "kinetic_energy": "O 55%, Co 42%"}, {"frequency_cm-1": 280, "symmetry": "A (∥ b)", "relative_intensity": 0, "raman_active": true, "kinetic_energy": "O 59%, Co 22%, P 19%"}, {"frequency_cm-1": 286, "symmetry": "B (⊥ b)", "relative_intensity": 19, "raman_active": true, "kinetic_energy": "O 47%, Co 40%"}, {"frequency_cm-1": 301, "symmetry": "A (∥ b)", "relative_intensity": 8, "raman_active": true, "kinetic_energy": "O 70%, P 18%"}, {"frequency_cm-1": 318, "symmetry": "B (⊥ b)", "relative_intensity": 15, "raman_active": true, "kinetic_energy": "O 63%, Co 19%, P 16%", "motion": "stretches Co–O"}, {"frequency_cm-1": 348, "symmetry": "B (⊥ b)", "relative_intensity": 4, "raman_active": true, "kinetic_energy": "O 88%"}, {"frequency_cm-1": 410, "symmetry": "A (∥ b)", "relative_intensity": 0, "raman_active": true, "kinetic_energy": "O 98%", "motion": "bends PO₄ groups"}, {"frequency_cm-1": 420, "symmetry": "B (⊥ b)", "relative_intensity": 5, "raman_active": true, "kinetic_energy": "O 91%", "motion": "bends PO₄ groups"}, {"frequency_cm-1": 471, "symmetry": "A (∥ b)", "relative_intensity": 1, "raman_active": true, "kinetic_energy": "O 98%", "motion": "bends PO₄ groups"}, {"frequency_cm-1": 496, "symmetry": "B (⊥ b)", "relative_intensity": 0, "raman_active": true, "kinetic_energy": "O 97%", "motion": "bends PO₄ groups"}, {"frequency_cm-1": 537, "symmetry": "B (⊥ b)", "relative_intensity": 14, "raman_active": true, "kinetic_energy": "O 74%, P 26%", "motion": "bends PO₄ groups"}, {"frequency_cm-1": 537, "symmetry": "A (∥ b)", "relative_intensity": 1, "raman_active": true, "kinetic_energy": "O 74%, P 25%", "motion": "bends PO₄ groups"}, {"frequency_cm-1": 580, "symmetry": "B (⊥ b)", "relative_intensity": 22, "raman_active": true, "kinetic_energy": "O 75%, P 23%", "motion": "bends PO₄ groups"}, {"frequency_cm-1": 591, "symmetry": "A (∥ b)", "relative_intensity": 22, "raman_active": true, "kinetic_energy": "O 80%, P 19%", "motion": "bends PO₄ groups"}, {"frequency_cm-1": 608, "symmetry": "A (∥ b)", "relative_intensity": 11, "raman_active": true, "kinetic_energy": "O 72%, P 22%", "motion": "bends PO₄ groups"}, {"frequency_cm-1": 622, "symmetry": "B (⊥ b)", "relative_intensity": 9, "raman_active": true, "kinetic_energy": "O 72%, P 24%", "motion": "bends PO₄ groups"}, {"frequency_cm-1": 717, "symmetry": "B (⊥ b)", "relative_intensity": 19, "raman_active": true, "kinetic_energy": "H 91%", "motion": "turns H₂O groups"}, {"frequency_cm-1": 754, "symmetry": "A (∥ b)", "relative_intensity": 2, "raman_active": true, "kinetic_energy": "H 91%", "motion": "turns H₂O groups"}, {"frequency_cm-1": 938, "symmetry": "B (⊥ b)", "relative_intensity": 16, "raman_active": true, "kinetic_energy": "O 95%", "motion": "stretches P–O"}, {"frequency_cm-1": 942, "symmetry": "A (∥ b)", "relative_intensity": 0, "raman_active": true, "kinetic_energy": "O 96%", "motion": "stretches P–O symmetrically"}, {"frequency_cm-1": 984, "symmetry": "B (⊥ b)", "relative_intensity": 100, "raman_active": true, "kinetic_energy": "O 60%, P 40%", "motion": "stretches P–O antisymmetrically"}, {"frequency_cm-1": 1006, "symmetry": "A (∥ b)", "relative_intensity": 12, "raman_active": true, "kinetic_energy": "O 58%, P 41%", "motion": "stretches P–O antisymmetrically"}, {"frequency_cm-1": 1014, "symmetry": "B (⊥ b)", "relative_intensity": 90, "raman_active": true, "kinetic_energy": "O 62%, P 38%", "motion": "stretches P–O antisymmetrically"}, {"frequency_cm-1": 1022, "symmetry": "A (∥ b)", "relative_intensity": 59, "raman_active": true, "kinetic_energy": "O 58%, P 38%", "motion": "stretches P–O antisymmetrically"}, {"frequency_cm-1": 1068, "symmetry": "B (⊥ b)", "relative_intensity": 16, "raman_active": true, "kinetic_energy": "O 57%, P 43%", "motion": "stretches P–O antisymmetrically"}, {"frequency_cm-1": 1069, "symmetry": "A (∥ b)", "relative_intensity": 55, "raman_active": true, "kinetic_energy": "O 57%, P 43%", "motion": "stretches P–O antisymmetrically"}, {"frequency_cm-1": 1498, "symmetry": "A (∥ b)", "relative_intensity": 15, "raman_active": true, "kinetic_energy": "H 91%", "motion": "bends H₂O groups"}, {"frequency_cm-1": 3600, "symmetry": "A (∥ b)", "relative_intensity": 12, "raman_active": true, "kinetic_energy": "H 96%", "motion": "stretches O–H symmetrically"}, {"frequency_cm-1": 3671, "symmetry": "B (⊥ b)", "relative_intensity": 54, "raman_active": true, "kinetic_energy": "H 92%", "motion": "stretches O–H antisymmetrically"}]}}, "ground_state": {"method": "r²SCAN+U", "program": "dft", "energy_above_hull_meV_per_atom": 6, "magnetic_order": "antiferromagnetic"}, "notes_on_the_results": {"notes": ["The second strongest line, at 1014 cm⁻¹, is 90% as strong as the strongest, so a small error could make them change places. No line or strength counts as a value, since the structure is unstable.", "The Born charges, as means over directions and each element's atoms, are 2.78 for Ba, 2.20 for Co, 0.54 for H, 3.38 for P and −1.67 for O. A line's dipole needn't follow from the mean Born charges, since their principal values run from −2.64 to −0.83 for O.", "An imaginary frequency means that in r²SCAN+U the crystal would distort along that vibration. Moving the atoms along the vibration at 183i cm⁻¹ would lower the space group to P1."]}, "run_times": {"this_property": ["r²SCAN+U finite-difference Γ-point phonons with their ground state (32 atoms, 24 k-points, spin-polarised): 28 min on 16 vCPUs (AMD EPYC 9R45).", "r²SCAN+U single point with Berry-phase polarisation, 27 runs (32 atoms, 75 k-points, spin-polarised): 1.7 to 15 min each on 4 vCPUs, summing to 2.1 h.", "r²SCAN+U single point with Berry-phase polarisation, 18 runs (32 atoms, 75 k-points, spin-polarised): 36 to 92 s each on 16 vCPUs, summing to 19 min.", "r²SCAN+U single point with Berry-phase polarisation, 4 runs (32 atoms, 75 k-points, spin-polarised): 5 s each on one H100 GPU, summing to 21 s.", "HSE06 single point (32 atoms, 9 k-points, spin-polarised): 4.5 min on 16 vCPUs (Intel Xeon).", "HSE06 DFPT permittivity and Born charges with their ground state (32 atoms, 9 k-points, further k-points of its own for the field's response, spin-polarised): 3.2 min on 32 vCPUs (AMD EPYC).", "Together these used 24 vCPU-hours and 21 s of an H100."]}}